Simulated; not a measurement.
{"formula": "Rb2HfBr4Cl2", "space_group": "C2/m", "property": "electric field gradients and quadrupole couplings", "method": {"name": "r²SCAN+rVV10", "program": "dft", "known_error": "In our tests on 74 crystals, 83 quadrupole couplings of various elements lay typically 10% from the measured ones, and within 25% four times in five, though small ones can be far off."}, "notes": ["The gradients are for atoms at rest. Vzz is the tensor's principal value of largest size. A coupling is the size of eQVzz/h, for the isotope's tabulated quadrupole moment Q (Stone, IAEA, INDC(NDS)-0833, 2021).", "Spin–orbit coupling is left out, which can move the gradients at and beside Hf. In our tests it moved some heavy elements' by next to nothing, and Bi's in Bi₂Se₃ by over half.", "The remaining notes are on the crystal's structure and ground state.", "The gap of a halide in r²SCAN+rVV10 is typically 25 to 35% too narrow, by our tests."], "values": {"sites": {"Rb": {"Vzz_1e21_V_per_m2": -0.62, "asymmetry": 0.5, "isotope": "87Rb", "quadrupole_coupling_size_MHz": 2.0, "highest_NQR_line_MHz": 1.04}, "Hf": {"Vzz_1e21_V_per_m2": -12.3, "asymmetry": 0.08, "isotope": "177Hf", "quadrupole_coupling_size_MHz": 1003, "highest_NQR_line_MHz": 215}, "Br": {"Vzz_1e21_V_per_m2": 12.1, "asymmetry": 0.17, "isotope": "79Br", "quadrupole_coupling_size_MHz": 90.3, "highest_NQR_line_MHz": 45.4}, "Cl": {"Vzz_1e21_V_per_m2": 4.65, "asymmetry": 0.12, "Vzz_axis": "towards a neighbouring Hf", "isotope": "35Cl", "quadrupole_coupling_size_MHz": 9.18, "highest_NQR_line_MHz": 4.6}}}, "structure": {"cell": {"a": 12.588, "b": 7.437, "c": 7.541, "beta": 127.01}, "sites": [["Rb", "4i", 0.2486, 0, 0.7651], ["Hf", "2a", 0, 0, 0], ["Br", "8j", 0.0187, 0.2479, 0.2636], ["Cl", "4i", 0.2409, 0, 0.2076]], "relaxed_in": "r²SCAN+rVV10", "starting_structure": "a calculated one from the Alexandria database"}, "ground_state": {"method": "r²SCAN+rVV10", "program": "dft", "energy_above_hull_meV_per_atom": 1, "magnetic_order": "none"}, "notes_on_the_results": {"notes": ["By Löwdin's projections, Cl's p orbital along the axis of Vzz holds 1.76 electrons, and the two across it 1.87 each on average. These counts move charge from anions to cations, so they compare only between sites with like neighbours, and to about 0.03 electron. In our tests an imbalance of under 0.2 electron followed the gradient poorly."]}, "run_times": {"this_property": ["r²SCAN+rVV10 single point with electric field gradients (9 atoms, 5×5×5 k-mesh): 13 s on 4 vCPUs (AMD EPYC).", "r²SCAN+rVV10 single point (9 atoms, 5×5×5 k-mesh): 15 s on 4 vCPUs (AMD EPYC).", "Together these used 1.9 vCPU-minutes."]}}